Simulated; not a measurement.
{"formula": "LaUS3", "space_group": "Pnma", "property": "magnetic ground state among collinear orders", "method": {"name": "r²SCAN", "program": "dft", "known_error": "On compounds of Ce, Yb and the actinides in our tests, it told rightly whether a magnet has a net moment or is an antiferromagnet in 29 of 41, and gave moments to 30 of 43 that have no magnetic order. Its competing phases and elements may have used any of our builds. Put on one zero, their energies agreed within 0.13 meV per atom in nine of ten, but about one magnetic run in fifty ended in another state."}, "notes": ["The moments are spins alone, and a site's is that within a sphere whose radius is about 0.4 of its atom's shortest bond.", "A label such as S1 counts that element's sites, in the structure's order.", "The values with spin–orbit coupling rest on a further run, with no atom moved and the spins started along c. All the others leave it out. A small change in an actinide's spin doesn't show that the coupling matters little.", "A partly filled 5f shell has several states in r²SCAN, and a calculation can end in one that is up to 0.1 eV per atom above the lowest, with another gap and another ranking of the magnetic orders.", "The moments on uranium are the spins alone, without the orbital moment, which opposes the spin and is usually as large or larger. The real moments on uranium, and their order, may be quite different, or they may vanish.", "r²SCAN puts the filled 5f levels of uranium too high and the empty ones too low, which can close a gap.", "r²SCAN can give a metal moments that are too large, or that the real one lacks, and can choose the wrong order."], "caution": "Some of these results are doubtful; see the notes after them.", "structure": {"cell": {"a": 7.548, "b": 4.07, "c": 15.653}, "sites": [["La", "4c", 0.1303, 0.25, 0.2032], ["U", "4c", 0.2642, 0.25, 0.9581], ["S", "4c", 0.0121, 0.25, 0.3963], ["S", "4c", 0.156, 0.25, 0.783], ["S", "4c", 0.3729, 0.25, 0.5636]], "relaxed_in": "r²SCAN", "starting_structure": "a calculated one from the Alexandria database"}, "values": {"magnetic_order": "antiferromagnetic", "kind_of_order_is_decided_in_this_method": false, "net_moment_μB_per_formula_unit": 0.0, "site_moments_μB": {"U": [2.43, -2.43], "S1": [0.04, -0.04]}, "with_spin_orbit": {"sizes_of_spin_moments_μB": {"U": 2.29}}, "without_it_on_the_same_k_points": {"sizes_of_spin_moments_μB": {"U": 2.43}}, "list_of_orders": [{"order": "the ground state's order (spins opposed in none of the U–U pairs at 4.07 Å, none at 4.30 Å, all at 4.67 Å and half at 7.53 Å)", "energy_meV_per_magnetic_atom": -3.7}, {"order": "parallel spins", "energy_meV_per_magnetic_atom": 0}, {"order": "spins opposed in none of the U–U pairs at 4.07 Å, none at 4.30 Å, none at 4.67 Å and all at 7.53 Å", "energy_meV_per_magnetic_atom": 0.7}, {"order": "spins opposed in none of the U–U pairs at 4.07 Å, half at 4.30 Å, half at 4.67 Å and half at 7.53 Å", "energy_meV_per_magnetic_atom": 2.6}, {"order": "spins opposed in all of the U–U pairs at 4.07 Å, half at 4.30 Å, half at 4.67 Å and none at 7.53 Å", "energy_meV_per_magnetic_atom": 69}]}, "ground_state": {"method": "r²SCAN", "program": "dft", "energy_above_hull_meV_per_atom": 0}, "notes_on_the_results": {"notes": ["By their coarse meshes of k-points, the list's energies can be several meV off.", "The magnetic order is undecided, since the lowest states are too close to rank with confidence. One of them has a net moment of 2.9 μB per formula unit, and the values are for another. Spins are parallel out to 4.30 Å, and opposed in all of the U–U pairs at 4.67 Å.", "This is the lowest state found from 12 collinear starts. The list's distances and energies, per U, are from rougher runs with fewer k-points, on the structure relaxed from parallel spins. With the full k-points, and relaxed only where that promised a gain, this state lies 3.8 meV per U below parallel spins. Relaxing this order promised next to no gain, so its structure is the one to which the parallel start relaxed. The list leaves out further states, from +5.0 up.", "The ground state's bands, in r²SCAN, touch or overlap only slightly, and that functional can close a real gap."]}}